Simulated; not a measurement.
{"formula": "RhMoO4", "space_group": "I4_1md", "property": "effective masses", "method": {"name": "r²SCAN+U without spin–orbit coupling or phonons, as the bare bands' conductivity masses, averaged over each edge's carriers at 300 K", "program": "The DFT code and BoltzTraP2 26.3.1", "known_error": "We have no test on magnets, whose masses depend strongly on the functional and the U."}, "notes": ["A carrier's mass is the harmonic mean over directions.", "The distance to the next band is the least at one k-point, among the states within 0.1 eV of the edge.", "The masses are averaged over magnetic domains.", "The moments are held in their order, which a real crystal may have lost at 300 K. Another order, even of nearly the same energy, can halve or double a heavy mass.", "These masses can depend strongly on the U, and with the same U two codes differed by a quarter in one of our tests. Real carriers in such a crystal may hop as small polarons, which are left out.", "The remaining notes are on the crystal's structure and ground state.", "The gap in r²SCAN+U may be too narrow, but a U on Mo or W can also open a gap in a crystal that is really a metal.", "r²SCAN+U can choose the wrong magnetic order, or give one to a crystal that really has none.", "A U can give moments to a compound with one d electron that really has none, as it does the metal SrVO₃, and VO₂, whose ions really pair."], "caution": "Some of these results are doubtful; see the notes after them.", "structure": {"cell": {"a": 6.477, "c": 6.234}, "sites": [["Rh", "4a", 0, 0, 0], ["Mo", "4a", 0, 0, 0.4927], ["O", "8b", 0, 0.1921, 0.2537], ["O", "8b", 0, 0.1999, 0.7506]], "relaxed_in": "r²SCAN+U (U = 2.7 eV on Mo)", "starting_structure": "a calculated one from the Alexandria database"}, "values": {"electron_mass_mₑ": 1.7, "electron_masses_by_direction_mₑ": {"in the ab plane": 1.2, "along c": 6.9}, "electron_density_of_states_mass_mₑ": 4.2, "effective_density_of_conduction_states_at_300_K_per_cm3": 2.2e+20, "distance_to_the_next_conduction_band_of_its_spin_eV": 0.2, "hole_mass_mₑ": 1.3, "hole_masses_by_direction_mₑ": {"in the ab plane": 1.4, "along c": 1.3}, "hole_density_of_states_mass_mₑ": 2.0, "effective_density_of_valence_states_at_300_K_per_cm3": 7.2e+19, "distance_to_the_next_valence_band_of_its_spin_eV": 0.19}, "ground_state": {"method": "r²SCAN+U", "program": "dft", "energy_above_hull_meV_per_atom": 0, "magnetic_order": "antiferromagnetic"}, "notes_on_the_results": {"notes": ["The gap of these bands, 0.39 eV, is well under HSE06's, 1.35, but HSE06 can overstate the gaps of such compounds, so either may be the nearer.", "The real crystal may be a metal, without these band edges.", "The magnetic cell is twice as large as the crystal's primitive cell. That folds the bands, so the next band can be the same one, brought from another wavevector."]}, "run_times": {"this_property": ["r²SCAN+U single point with band energies, 7 runs (24 atoms, 384 k-points, spin-polarised): from 39 s (bands at 2 k-points) to 3.1 min (bands at 320 k-points) on 16 vCPUs, summing to 13 min.", "BoltzTraP2, band interpolation and Boltzmann transport (24 atoms, 12 bands, 582 irreducible k-points): 41 s on 4 vCPUs (AMD EPYC).", "Together these used 3.5 vCPU-hours."]}}